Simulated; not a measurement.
{"formula": "CuCrGeS4", "space_group": "Imma", "property": "relaxed structure and formation energy", "method": {"name": "r²SCAN", "program": "dft", "known_error": "On compounds other than oxides and halides in our tests, it missed measured formation enthalpies by 0.06 eV per atom and volumes by 1.6% on average. Its competing phases and elements may have used any of our builds. Put on one zero, their energies agreed within 0.13 meV per atom in nine of ten, but about one magnetic run in fifty ended in another state."}, "notes": ["A learned potential took the relaxation's first steps, and DFT finished it. No distortion of lower symmetry was looked for, except any that an order of spins or orbitals brings, so the crystal may be unstable against one.", "The hull is built from a list of measured and predicted phases of these elements, in the same method. Most of those were relaxed by a learned potential and then loosely by DFT, which in a few left the potential's cell as it was.", "In our tests the cohesive energies of 22 transition metals missed by 0.4 eV per atom on average, and a compound carries its elements' errors in proportion.", "A label such as S1 counts that element's sites, in the structure's order.", "Our list of phases has no other structure of this formula, so none was compared.", "Its gap is called direct or indirect in the zone of the magnetic cell, which is twice as large as the crystal's primitive cell and folds its bands.", "r²SCAN can choose the wrong magnetic order, or give one to a crystal that really has none."], "caution": "Some of these results are doubtful; see the notes after them.", "structure": {"cell": {"a": 7.017, "b": 7.063, "c": 9.866}, "sites": [["Cu", "4e", 0, 0.25, 0.6314], ["Cr", "4c", 0.25, 0.25, 0.25], ["Ge", "4a", 0, 0, 0], ["S", "8h", 0, 0.0179, 0.2426], ["S", "8i", 0.2396, 0.25, 0.0072]], "relaxed_in": "r²SCAN", "before_relaxation": {"source": "a calculated one from the Alexandria database", "space_group": "Imma", "cell": {"a": 7.033, "b": 7.107, "c": 9.959}, "sites": [["Cu", "4e", 0, 0.25, 0.631], ["Cr", "4c", 0.25, 0.25, 0.25], ["Ge", "4a", 0, 0, 0], ["S", "8h", 0, 0.0198, 0.2431], ["S", "8i", 0.2413, 0.25, 0.0098]]}}, "values": {"formation_energy_eV_per_atom": -0.654, "energy_above_hull_meV_per_atom": 0, "cohesive_energy_eV_per_atom": 3.95, "band_gap_eV": 0.3, "gap_is_direct": true, "least_direct_gap_eV": 0.3, "density_g_per_cm3": 4.3, "volume_Å3_per_atom": 17.46, "magnetic_order": "antiferromagnetic", "kind_of_order_is_decided_in_this_method": true, "net_moment_μB_per_formula_unit": 0.0, "dimensions_of_bonding": 3, "is_polar": false, "nearest_neighbours_Å": {"Cu–S": 2.26, "Cr–S": 2.4, "Ge–S": 2.4}, "neighbours": {"Cu": "4 S (2 at 2.26 and 2 at 2.28 Å) [CuS₄ tetrahedron, angles 106 to 113°]", "Cr": "6 S at 2.40 Å [CrS₆ octahedron, angles 86 to 94°]", "Ge": "6 S (2 at 2.40 and 4 at 2.44 Å) [GeS₆ octahedron, angles 86 to 94°]", "S1": "1 Cu at 2.26 Å, 1 Ge at 2.40 Å and 2 Cr at 2.40 Å", "S2": "1 Cu at 2.28 Å, 1 Cr at 2.40 Å and 2 Ge at 2.44 Å"}, "shortest_distances_of_other_pairs_Å": {"Cr–Ge": 3.5, "Cr–Cr": 3.51, "Ge–Ge": 3.53}, "lowest_mixture_of_other_formulas": [{"formula": "Cu3Cr8GeS16", "space_group": "R3m", "share_of_atoms": 0.5, "formation_energy_eV_per_atom": -0.89, "structure_is_by_analogy": true}, {"formula": "Cu5Ge2S7", "space_group": "C2", "share_of_atoms": 0.25, "formation_energy_eV_per_atom": -0.427, "structure_is_by_analogy": true}, {"formula": "GeS2", "space_group": "P2_1/c", "share_of_atoms": 0.241, "formation_energy_eV_per_atom": -0.402, "structure_is_from": "the Materials Project"}, {"formula": "Ge", "share_of_atoms": 0.009}], "energy_above_that_mixture_meV_per_atom": -5}, "notes_on_the_results": {"notes": ["Through its 4 S, Cu shares corners with 6 Cr and 6 Ge. Through its 6 S, Cr shares edges with 2 Cr and 4 Ge, and corners with 6 Cu. Through its 6 S, Ge shares edges with 4 Cr and 2 Ge, and corners with 6 Cu.", "The formation energy is relative to fcc Cu, antiferromagnetic bcc Cr, diamond Ge and orthorhombic S₈.", "The relaxed crystal is itself among the listed phases, one from Alexandria.", "Without a U, the gap in r²SCAN of a compound with moments on an open d shell can be several times too narrow."]}, "run_times": {"relaxation_and_ground_state": ["The learned potential PET-OMat, first guess at the structure, which DFT may not use (14 atoms): 11 s on 4 vCPUs (Intel Xeon).", "r²SCAN single point, 4 runs (14 atoms): from 11 s (5×5×5 k-mesh, light settings) to 16 s (128 k-points, spin-polarised, light settings) on 4 vCPUs (AMD EPYC), summing to 56 s.", "r²SCAN single point, 9 runs (spin-polarised): from 10 s (14 atoms, 5×5×5 k-mesh, light settings) to 29 s (28 atoms, 64 k-points, light settings) on 16 vCPUs (AMD EPYC), summing to 2.8 min.", "r²SCAN relaxation, 2 runs (spin-polarised): 14 s (28 atoms, 36 k-points, 4 steps) and 19 s (14 atoms, 180 k-points, 5 steps) on 16 vCPUs (AMD EPYC).", "r²SCAN single point with band energies, 2 runs (28 atoms, 90 k-points, spin-polarised): 20 s (bands at 4 k-points) and 84 s (bands at 72 k-points) on 16 vCPUs (AMD EPYC).", "Together these used 86 vCPU-minutes."]}}